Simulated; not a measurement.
{"formula": "AsP3", "space_group": "Cm", "property": "electronic permittivity and Born charges", "method": {"name": "HSE06 perturbation theory, with the ions held, on the structure from r²SCAN+rVV10", "program": "dft", "known_error": "In our tests of HSE06 on 19 crystals without moments, the electronic permittivity was typically 2% from the measured one, and at worst 35% too low."}, "notes": ["The indices and the reflectance, at normal incidence, hold well below the gap and above the vibrations, and the polarisability is by Clausius and Mossotti's relation. A single permittivity is a mean over directions, and the single index and the reflectance follow from the mean electronic permittivity. The principal indices are listed lowest first, and the birefringence is their spread.", "Tensors have x along a and y in the plane of a and b, and a Born tensor is that of the atom at its site's listed position, with a row for each direction of the field. An element's sites are numbered in the structure's order.", "The structure's stability wasn't tested in HSE06."], "caution": "Some of these results are doubtful; see the notes after them.", "structure": {"cell": {"a": 10.798, "b": 3.388, "c": 4.524, "beta": 91.86}, "sites": [["As", "2a", 0, 0, 0], ["P", "2a", 0.209, 0, 0.1915], ["P", "2a", 0.5108, 0, 0.6492], ["P", "2a", 0.708, 0, 0.5155]], "relaxed_in": "r²SCAN+rVV10", "starting_structure": "a calculated one from the Alexandria database"}, "values": {"electronic_permittivity": 11.3, "refractive_index": 3.36, "principal_refractive_indices": [2.848, 3.502, 3.678], "birefringence": 0.83, "reflectance_below_the_gap": 0.293, "electronic_polarisability_Å3_per_formula_unit": 15.3, "electronic_permittivity_tensor": [[8.11, 0, -0.05], [0, 12.3, 0], [-0.05, 0, 13.5]], "born_charges_e": [{"site": "As", "mean": 0.55, "tensor": [[0.51, 0, -0.22], [0, 0.58, 0], [-0.45, 0, 0.57]]}, {"site": "P1", "mean": -0.19, "tensor": [[-0.2, 0, -0.2], [0, -0.16, 0], [-0.23, 0, -0.22]]}, {"site": "P2", "mean": -0.3, "tensor": [[-0.22, 0, 0.27], [0, -0.41, 0], [0.51, 0, -0.27]]}, {"site": "P3", "mean": -0.06, "tensor": [[-0.09, 0, 0.15], [0, -0.01, 0], [0.17, 0, -0.08]]}]}, "ground_state": {"method": "r²SCAN+rVV10", "program": "dft", "energy_above_hull_meV_per_atom": 29, "magnetic_order": "none"}, "notes_on_the_results": {"notes": ["The field's first k-mesh was too coarse, so HSE06's response is from a finer one.", "Light that passes straight through the layers has indices of 3.502 and 3.677, which differ by 0.175.", "Where the gap without exact exchange is narrow or closed, as it is here, HSE06's electronic permittivity can be far off.", "The remaining notes are on the crystal's structure and ground state.", "In r²SCAN+rVV10, a gap as narrow as this crystal's is often half the real one, or less."]}, "run_times": {"this_property": ["HSE06 single point (4 atoms, 120 k-points): 18 s on 16 vCPUs (Intel Xeon).", "HSE06 DFPT permittivity and Born charges with their ground state (4 atoms, 120 k-points): 42 min on 16 vCPUs (Intel Xeon).", "HSE06 DFPT permittivity and Born charges with their ground state (4 atoms, 384 k-points, 840-point non-uniform k-mesh for the field's response in a reduced basis, 48-point k-mesh for the exact exchange in that response): 19 min on 32 vCPUs (Intel Xeon).", "Together these used 22 vCPU-hours."]}}